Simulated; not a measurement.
{"formula": "Rb3V2Cl2F5", "space_group": "I4/mmm", "property": "Bader charges", "method": {"name": "r²SCAN+U (U = 1 eV on V), with Bader's analysis of the density", "program": "our DFT code", "known_error": "In our tests on over 100 crystals, our DFT code's and VASP's mean charges of an element differed by 0.01 e in the median, and by about 0.3 e at most, in perchlorates, where our DFT code's match a calculation with all the electrons."}, "notes": ["A Bader charge is not an oxidation state: in a salt it's usually smaller, and in an alloy it also counts how the atoms share the space.", "Our own script averages the atoms' charges, and gives any maximum of the density on a bond between two like atoms of a non-metal or metalloid to those atoms.", "The remaining notes are on the crystal's structure and ground state.", "In our tests on five chlorides and bromides, the gap in r²SCAN with a U was up to 1.5 eV too narrow. We have tested no fluoride, whose gap may be several eV too narrow.", "r²SCAN+U can choose the wrong magnetic order, or give one to a crystal that really has none."], "values": {"mean_charges_e": {"Rb": 0.87, "V": 1.6, "Cl": -0.8, "F": -0.84}, "mean_basin_volumes_Å3": {"Rb": 23.3, "V": 10.8, "Cl": 31.3, "F": 14.1}}, "structure": {"cell": {"a": 4.317, "c": 24.092}, "sites": [["Rb", "2a", 0, 0, 0], ["Rb", "4e", 0, 0, 0.1689], ["V", "4e", 0, 0, 0.4141], ["Cl", "4e", 0, 0, 0.3097], ["F", "2b", 0, 0, 0.5], ["F", "8g", 0, 0.5, 0.0837]], "relaxed_in": "r²SCAN+U (U = 1 eV on V)", "starting_structure": "a calculated one from the Alexandria database"}, "ground_state": {"method": "r²SCAN+U", "program": "our DFT code", "energy_above_hull_meV_per_atom": 28, "magnetic_order": "antiferromagnetic"}, "run_times": {"this_property": ["Our DFT code, r²SCAN+U single point with Bader charges (24 atoms, 100 k-points, spin-polarised): 45 s on 16 vCPUs (Intel Xeon)."]}}